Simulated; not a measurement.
{"formula": "TcBe22", "space_group": "Fd-3m", "property": "plasma frequency and Fermi velocity", "method": {"name": "r²SCAN", "program": "The DFT code and BoltzTraP2 26.3.1", "known_error": "In our tests on 28 metals, its plasma frequencies missed the measured ones by 13% in the median and were mostly too high, most of all in the magnets Fe and FeSn, at 1.7 and 2.6 times the measured."}, "notes": ["BoltzTraP2 interpolated the bands from 29 irreducible k-points. The sums over the Fermi surface are at 300 K, without spin–orbit coupling. The plasma frequency is Drude's, unscreened. All electrons are taken to have one mean free path λ, which isn't calculated. Correlations that make electrons heavier are left out."], "values": {"plasma_frequency_eV": 3.46, "rms_fermi_velocity_1e5_m_per_s": 4.94, "resistivity_times_mean_free_path_1e-16_ohm_m2": 23.1}, "structure": {"origin_choice": 2, "cell": {"a": 11.486}, "sites": [["Tc", "8a", 0.125, 0.125, 0.125], ["Be", "16c", 0, 0, 0], ["Be", "16d", 0.5, 0.5, 0.5], ["Be", "48f", 0.4897, 0.125, 0.125], ["Be", "96g", 0.0595, 0.0595, 0.3246]], "relaxed_in": "r²SCAN", "starting_structure": "a calculated one from the Open Quantum Materials Database"}, "ground_state": {"method": "r²SCAN", "program": "dft", "energy_above_hull_meV_per_atom": 3, "magnetic_order": "none"}, "notes_on_the_results": {"notes": ["On their own k-mesh, these sums have 0.15 states per eV and atom at the Fermi level."]}, "run_times": {"this_property": ["r²SCAN single point with band energies, 3 runs (46 atoms, 5×5×5 k-mesh): from 8 s (bands at 29 k-points) to 62 s (bands at 320 k-points) on 16 vCPUs, summing to 84 s.", "BoltzTraP2, band interpolation and Boltzmann transport, 2 runs (46 atoms, 6 bands): 6 s (16 irreducible k-points) and 8 s (29 irreducible k-points) on 4 vCPUs (AMD EPYC).", "Together these used 23 vCPU-minutes."]}}